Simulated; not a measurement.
{"formula": "PdTe2", "space_group": "Pnma", "property": "Bader charges", "method": {"name": "r²SCAN+rVV10, with Bader's analysis of the density", "program": "our DFT code", "known_error": "In our tests on over 100 crystals, our DFT code's and VASP's mean charges of an element differed by 0.01 e in the median, and by about 0.3 e at most, in perchlorates, where our DFT code's match a calculation with all the electrons."}, "notes": ["Sites are numbered by element in the order of the structure's list, and are given only where an element's atoms differ by 0.05 e or more.", "A Bader charge is not an oxidation state: in a salt it's usually smaller, and in an alloy it also counts how the atoms share the space.", "Our own script averages the atoms' charges, and gives any maximum of the density on a bond between two like atoms of a non-metal or metalloid to those atoms.", "Electrons between the atoms, as in an electride, count as an atom's unless the density has a maximum there.", "The values leave out spin–orbit coupling."], "values": {"mean_charges_e": {"Pd": -0.17, "Te": 0.09}, "charges_of_unlike_sites_e": {"Te1": 0.06, "Te2": 0.11}, "mean_basin_volumes_Å3": {"Pd": 18.6, "Te": 28.0}}, "structure": {"cell": {"a": 14.05, "b": 4.065, "c": 5.226}, "sites": [["Pd", "4c", 0.1285, 0.25, 0.0092], ["Te", "4c", 0.3072, 0.25, 0.7951], ["Te", "4c", 0.4511, 0.25, 0.2403]], "relaxed_in": "r²SCAN+rVV10", "starting_structure": "a calculated one from the Alexandria database"}, "ground_state": {"method": "r²SCAN+rVV10", "program": "our DFT code", "energy_above_hull_meV_per_atom": 21, "magnetic_order": "none"}, "notes_on_the_results": {"notes": ["The remaining notes are on the crystal's structure and ground state.", "The crystal lies 21 meV per atom above another structure of this formula, a measured one (COD 2004955) in space group P-3m1."]}, "run_times": {"this_property": ["Our DFT code, r²SCAN+rVV10 single point with Bader charges (12 atoms, 288 k-points): 20 s on 16 vCPUs (AMD EPYC)."]}}